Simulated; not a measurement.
{"formula": "Sr8ON4", "space_group": "F-43m", "property": "effective masses", "method": {"name": "r²SCAN+rVV10 without spin–orbit coupling or phonons, as the bare bands' conductivity masses, averaged over each edge's carriers at 300 K", "program": "The DFT code and BoltzTraP2 26.3.1", "known_error": "In our tests against HSE06 with spin–orbit coupling, r²SCAN's mean masses were 8% off for the electrons of 12 semiconductors and 13% off for the holes of nine, which were mostly too light."}, "notes": ["The distance to the next band is the least at one k-point, among the states within 0.1 eV of the edge."], "caution": "The crystal's structure or ground state is in some doubt; see the notes after the results.", "structure": {"cell": {"a": 10.899}, "sites": [["Sr", "16e", 0.1337, 0.1337, 0.1337], ["Sr", "16e", 0.6107, 0.6107, 0.6107], ["O", "4a", 0, 0, 0], ["N", "16e", 0.377, 0.377, 0.377]], "relaxed_in": "r²SCAN+rVV10", "starting_structure": "a calculated one from the Alexandria database"}, "values": {"electron_mass_mₑ": 0.83, "electron_density_of_states_mass_mₑ": 2.1, "effective_density_of_conduction_states_at_300_K_per_cm3": 7.5e+19, "conduction_bottom_at": "X", "distance_to_the_next_conduction_band_eV": 0.49, "hole_mass_mₑ": 1.0, "hole_density_of_states_mass_mₑ": 3.1, "effective_density_of_valence_states_at_300_K_per_cm3": 1.4e+20, "valence_top_at": "L", "distance_to_the_next_valence_band_eV": 1.04}, "ground_state": {"method": "r²SCAN+rVV10", "program": "dft", "energy_above_hull_meV_per_atom": 62, "magnetic_order": "none"}, "notes_on_the_results": {"notes": ["The remaining notes are on the crystal's structure and ground state.", "At its size, the gap in r²SCAN+rVV10 is typically 20 to 40% too narrow, by our tests, and can be under half the real one."]}, "run_times": {"this_property": ["r²SCAN+rVV10 single point with band energies (13 atoms, 4×4×4 k-mesh, bands at 16 k-points): 13 s on 4 vCPUs (AMD EPYC).", "r²SCAN+rVV10 single point with band energies, 5 runs (13 atoms, 4×4×4 k-mesh): from 8 s (bands at 34 k-points) to 34 s (bands at 320 k-points) on 16 vCPUs (AMD EPYC), summing to 1.8 min.", "BoltzTraP2, band interpolation and Boltzmann transport (13 atoms, 3 bands, 305 irreducible k-points): 7 s on 4 vCPUs (Intel Xeon).", "Together these used 29 vCPU-minutes."]}}